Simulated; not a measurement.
{"property": "XPS core-level shifts at a defect", "host": "β-Si₃N₄", "formula": "Si3N4", "space_group": "P6_3/m", "defect": "Rh on a site of Si", "symbol": "Rh_Si(+1)", "charge": 1, "series": ["Core-level shifts of the host's atoms around a guest on a site of Si in β-Si₃N₄"], "method": "Every value is calculated by DFT, and not measured, in the plane-wave PAW program VASP 6.6.1. The cell has 168 sites, on a lattice from r²SCAN in our DFT code, with one mean-value k-point, a cutoff of 410 eV and the PAW files N, Rh_pv and Si_GW. The start is the lowest state of this charge in an earlier search of many sites, shapes and spins, in r²SCAN and HSE06. Its relaxation is in the meta-GGA r²SCAN, as a closed shell. That state's bonds, charges and core levels are used to choose at most three atoms, within 5.5 Å of the defect. On that structure, r²SCAN, the screened hybrid HSE06 and the GGA PBEsol give each one's binding energy as the difference of two total energies (ΔSCF), without and with a whole core hole. Its electron leaves the cell, the valence electrons relax, and the atoms and the other core electrons are held. The hole has no spin, and there is no spin–orbit coupling. Such an energy holds a constant of the PAW file, so only its shift is given, from a reference in the same supercell. Our own code aligns each cell with the perfect one by its far atoms' core levels, and takes out the potential of a charged defect's images, as Kumagai and Oba's point charges (Phys. Rev. B 89, 195205) in the crystal's calculated static permittivity. Bader charges are from critic2, with the smooth valence density summed in the whole density's basins, so they can differ from all-electron ones. The warm-ups start from neutral atoms' density, which in a charged cell draws a harmless warning from VASP's mixer (BRMIX).", "definitions": "A positive shift is to a higher binding energy. It's that between two peaks of one sample, with one Fermi level, in the limit of few defects. A defect that moves the Fermi level also moves all the peaks together, which isn't counted. A charged defect's own potential is counted, with no screening by free carriers or by a nearby defect of the other sign. The initial-state part is from the Kohn–Sham core level in the ground state, and the screening part is the rest, which is negative where the electrons screen the hole better than at the reference. The final state is the one that an SCF with a closed shell reached, and there are no satellites, widths or intensities. Few atoms lie beside a dilute defect, so a shift doesn't show that its peak could be seen. A small v is a vacancy.", "lab_check": "This method missed its lab check, whose mark was a mean miss of 25%. On 36 shifts of a host's atom with one or two known bonds changed, r²SCAN's mean miss was 0.63 eV, or 56% of the measured shifts' mean size (59% in HSE06 and 52% in PBEsol). Of the 34 that were measured at 0.3 eV or more, it gave 33 the right sign and 1 almost no shift, but it gave the smaller shift of Si–H in silicon the wrong sign. All are lines of O, C, Si, Ge or As, so no metal's line was checked, and none was measured at a lone defect in a bulk crystal. They are of the same bond at a surface, at an interface or in a film, where its strain, screening and charge differ. Our shift was too large in 13 of the 14 where our defect was charged (mostly O–H), and too small in 15 of the 22 where it was neutral. On 6 shifts between two forms of a guest, mostly in heavily doped or implanted samples, r²SCAN's mean miss was 2.55 eV (89%), with every sign right. Most of that miss is from two shifts in SiO₂ between forms of opposite charge, which it made about 2.5 times too large.", "known_error": "In our tests in r²SCAN, a cell about twice as large moved 35 shifts at 16 charged defects by a mean 0.02 eV (1.5% of their mean size) and at most 0.08, and 12 shifts at 6 neutral ones by a mean 0.04 eV (6%) and at most 0.15, at a deep defect in silicon. A cutoff of 600 eV with harder PAW files for the light elements moved 20 shifts by a mean 0.01 eV (0.7%). Like atoms' core levels in the perfect cells differ by up to 0.04 eV, and mostly by under 0.01, so a shift of under 0.1 eV means little. Searching 47 defects again, with three times the random moves, found a state that was over 0.1 eV lower at 5 of their 154 stable charges (3%), all in oxides.", "notes": ["In our tests on a few gas molecules, the frozen core of this PAW file for Si made Si 2p shifts about 10% larger than all-electron ΔSCF's in PySCF with bonds to F or Cl, and about 20% with bonds to O."], "lines": [{"line": "Rh 3d", "atom": "Rh1", "which": "the defect's own Rh", "neighbours_in_r²SCAN": "4 N at 1.82 to 1.94 Å", "Bader_charge_in_r²SCAN_e": 1.25, "against": "the line of Rh_i(-1) in the same crystal", "no_value": {"r²SCAN": "With the core hole, the far atoms feel about half of the usual charge or less, by a rough test of ours. So unless a filled defect level is only polarised, the valence band may have given the defect much of an electron, leaving a hole spread over the cell, whose energy this cell can't give."}}, {"line": "N 1s", "atom": "N2", "which": "the N whose bonds the defect changes most, or one of several such, which is on or near a site of its own, 1.8 Å from the nearest part of the defect", "neighbours_in_r²SCAN": "2 Si at 1.75 to 1.76 Å and 1 Rh at 1.82 Å", "Bader_charge_in_r²SCAN_e": -1.61, "against": "the line of N on the same kind of site in the perfect crystal", "note": "With the hole the lowest empty level lies only 0.18 eV in r²SCAN and 0.16 eV in PBEsol above the highest filled one, at this k-point, and the far atoms feel only part of the charge that they do of a hole in the perfect crystal (74% in r²SCAN and 70% in PBEsol). So some charge may have fallen towards that hole, or another final state may lie close by, and this shift is less sure.", "shift_eV": {"r²SCAN": 1.08, "HSE06": 1.29, "PBEsol": 1.04}, "shift_from_the_mean_line_of_all_its_sites_eV": {"r²SCAN": 0.78, "HSE06": 0.98, "PBEsol": 0.75}, "agreement_between_methods": "The three methods agree on the sign. They span 0.25 eV, or 22% of their mean size.", "parts_in_r²SCAN_eV": {"initial_state": 2.31, "screening": -1.23}, "alignment_and_images_included_in_r²SCAN_eV": 0.45, "reference_sites_in_r²SCAN": [{"share": 0.75, "neighbours": "3 Si at 1.73 to 1.74 Å", "Bader_charge_e": -2.31, "shift_from_the_mean_eV": 0.1}, {"is_this_atom's": true, "share": 0.25, "neighbours": "3 Si at 1.73 Å", "Bader_charge_e": -2.31, "shift_from_the_mean_eV": -0.3}]}, {"line": "Si 2p", "atom": "Si7", "which": "of the Si at and around the defect, the one with the largest initial-state shift, which is on or near a site of its own, 2.9 Å from the nearest part of the defect", "neighbours_in_r²SCAN": "4 N at 1.71 to 1.75 Å", "Bader_charge_in_r²SCAN_e": 3.08, "against": "the line of Si in the perfect crystal", "shift_eV": {"r²SCAN": 0.64, "HSE06": 0.69, "PBEsol": 0.62}, "agreement_between_methods": "The three methods agree on the sign. They span 0.07 eV, or 11% of their mean size.", "parts_in_r²SCAN_eV": {"initial_state": 0.74, "screening": -0.1}, "alignment_and_images_included_in_r²SCAN_eV": 0.44, "reference_sites_in_r²SCAN": [{"neighbours": "4 N at 1.73 to 1.74 Å", "Bader_charge_e": 3.08}]}], "structure_in_r²SCAN": {"shape": "One Rh lies on a 4-fold site of Si, with 4 N at 1.82 to 1.94 Å.", "largest_force_eV_per_Å": 0.02, "triplet_above_the_closed_shell_at_this_structure_and_k_point_eV": 0.89, "nearest_and_most_shifted_atoms": {"columns": "atom, x, y and z (Å from the defect's middle), Bader charge (e), and initial-state shift (eV; N 1s, Rh 3d and Si 2p) from its own site in the perfect crystal, or for one of the defect's own atoms from its reference", "rows": ["Rh1 0.000 0.000 0.000 +1.25 +8.28", "N2 -0.393 -1.775 0.001 -1.61 +2.31", "N3 0.662 0.803 1.611 -1.78 +1.17", "N4 0.662 0.803 -1.610 -1.78 +1.17", "N5 -1.757 0.830 0.000 -1.77 +1.44", "N6 2.309 -1.468 0.002 -2.25 +1.31", "Si7 1.084 -2.709 0.003 +3.08 +0.74", "Si8 -0.187 0.180 -2.975 +3.09 +0.37", "Si9 -0.187 0.180 2.975 +3.09 +0.37", "Si10 2.115 1.728 1.474 +3.09 +0.40", "Si11 2.116 1.727 -1.474 +3.09 +0.40", "Si12 -2.074 -2.310 -0.001 +3.09 +0.64", "Si13 -2.574 1.307 1.476 +3.08 +0.44", "Si14 -2.574 1.307 -1.475 +3.08 +0.43", "N15 -0.368 -1.547 -2.877 -2.31 +0.62", "N16 -0.367 -1.547 2.878 -2.31 +0.62", "N17 1.089 -3.577 -1.467 -2.30 +0.65", "N18 1.090 -3.578 1.473 -2.30 +0.64"]}, "references": {"Rh_i(-1)": "One Rh lies between the sites, with 9 N at 2.35 to 2.96 Å and 3 Si at 2.46 to 2.73 Å."}, "primitive_cell_Å": ["0.0000 0.0000 -2.9061", "3.8027 -6.5865 0.0000", "-7.6055 0.0000 0.0000"], "supercell_matrix": [[0, 2, 1], [0, 1, -1], [-4, -1, 0]], "nearest_image_Å": 13.2}, "run_times": ["r²SCAN relaxation in VASP, with core levels and a triplet's single point, 2 runs (168 to 169 atoms): 783 to 915 s each on 16 vCPUs (AMD EPYC).", "r²SCAN relaxation of the perfect cell in VASP, with core levels and Bader charges (168 atoms): 447 s on 16 vCPUs (AMD EPYC).", "r²SCAN single point in VASP, and its Bader charges in critic2, 3 runs (168 to 169 atoms): 225 to 346 s each on 16 vCPUs (AMD EPYC).", "r²SCAN single points without a core hole and with each, in VASP, from a semilocal warm-up, 4 runs (168 to 169 atoms): 382 to 939 s each on 16 vCPUs (AMD EPYC).", "HSE06 single point without a core hole, in VASP, from a semilocal warm-up, 2 runs (168 atoms): 684 to 862 s each on 16 vCPUs (AMD EPYC, Intel Xeon).", "HSE06 single point with a core hole, in VASP, from a semilocal warm-up, 5 runs (168 atoms): 758 to 1,275 s each on 16 vCPUs (AMD EPYC, Intel Xeon).", "PBEsol single points without a core hole and with each, in VASP, from a semilocal warm-up, 3 runs (168 atoms): 148 to 644 s each on 16 vCPUs (AMD EPYC, Intel Xeon).", "PBEsol single point without a core hole, in VASP, from a semilocal warm-up (168 atoms): 168 s on 16 vCPUs (AMD EPYC)."]}